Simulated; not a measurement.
{"formula": "Sr3Au9Sn2", "space_group": "Immm", "property": "relaxed structure and formation energy", "method": {"name": "r²SCAN", "program": "dft", "known_error": "On alloys and other crystals with few anions or none in our tests, it missed measured formation enthalpies by 0.05 eV per atom and volumes by 1.5% on average. Its competing phases and elements may have used any of our builds. Put on one zero, their energies agreed within 0.13 meV per atom in nine of ten, but about one magnetic run in fifty ended in another state."}, "notes": ["A learned potential took the relaxation's first steps, and DFT finished it. No distortion of lower symmetry was looked for, except any that an order of spins or orbitals brings, so the crystal may be unstable against one.", "The values with spin–orbit coupling rest on a further run, with no atom moved. All the others leave it out.", "The hull is built from a list of measured and predicted phases of these elements, in the same method. Most of those were relaxed by a learned potential and then loosely by DFT, which in a few left the potential's cell as it was.", "In our tests the cohesive energies of 22 transition metals missed by 0.4 eV per atom on average, and a compound carries its elements' errors in proportion.", "The states at the Fermi level are averaged over about 0.1 eV.", "A label such as Sr1 counts that element's sites, in the structure's order.", "The formation energy is relative to fcc Sr (ferromagnetic in r²SCAN, unlike the real metal; the moments lower that metal by about 8 meV per Sr atom), fcc Au and grey Sn.", "Our list of phases has no other structure of this formula, so none was compared.", "r²SCAN puts grey tin, the reference for Sn, about 0.1 eV per atom too far below white tin, the metal (against the real difference in Mehl et al., arXiv:2010.07168). So a metal's formation energy can be about 0.1 eV too high for each Sn atom, as our fit to measured intermetallics also finds, with a wide scatter. That changes its energy above the hull only where elemental Sn is a competing phase."], "values": {"formation_energy_eV_per_atom": -0.558, "energy_above_hull_meV_per_atom": 30, "cohesive_energy_eV_per_atom": 3.61, "band_gap_eV": 0.0, "states_at_fermi_level_per_eV_per_atom": 0.29, "unenhanced_sommerfeld_coefficient_mJ_per_K2_per_mol_of_atoms": 0.69, "density_g_per_cm3": 11.68, "volume_Å3_per_atom": 23.07, "magnetic_order": "none", "formation_energy_with_spin_orbit_eV_per_atom": -0.555, "band_gap_with_spin_orbit_eV": 0.0, "states_at_fermi_level_with_spin_orbit_per_eV_per_atom": 0.3, "dimensions_of_bonding": 3, "is_polar": false, "nearest_neighbours_Å": {"Au–Au": 2.72, "Au–Sn": 2.8, "Sr–Au": 3.27}, "neighbours": {"Sr1": "12 Au (4 at 3.44 and 8 at 3.51 Å), 4 Sn at 3.87 Å and 2 Sr at 4.01 Å", "Sr2": "14 Au at 3.27 to 3.84 Å, 2 Sn at 3.51 Å and 1 Sr at 4.01 Å", "Au1": "4 Au at 2.85 Å and 4 Sn at 2.96 Å", "Au2": "4 Au (2 at 2.78, 1 at 2.85 and 1 at 2.93 Å), 2 Sn at 3.10 Å and 4 Sr (2 at 3.29, 1 at 3.44 and 1 at 3.47 Å)", "Au3": "4 Au (1 at 2.72, 2 at 2.78 and 1 at 2.93 Å), 1 Sn at 2.80 Å and 5 Sr (2 at 3.27, 2 at 3.51 and 1 at 3.59 Å)", "Sn": "8 Au (2 at 2.80, 2 at 2.96 and 4 at 3.10 Å), 4 Sr (2 at 3.51 and 2 at 3.87 Å) and 1 Sn at 3.56 Å"}, "lowest_mixture_of_other_formulas": [{"formula": "Sr3Au8Sn3", "space_group": "Pnnm", "share_of_atoms": 0.667, "formation_energy_eV_per_atom": -0.597, "structure_is_from": "the Materials Project"}, {"formula": "SrAu5", "space_group": "P6/mmm", "share_of_atoms": 0.238, "formation_energy_eV_per_atom": -0.482, "structure_is_from": "the Materials Project"}, {"formula": "SrAu2", "space_group": "Imma", "share_of_atoms": 0.095, "formation_energy_eV_per_atom": -0.793, "structure_is_from": "the Materials Project"}], "energy_above_that_mixture_meV_per_atom": 30}, "structure": {"cell": {"a": 4.726, "b": 9.705, "c": 14.086}, "sites": [["Sr", "2a", 0, 0, 0], ["Sr", "4i", 0, 0, 0.2849], ["Au", "2d", 0.5, 0, 0.5], ["Au", "8l", 0, 0.2896, 0.1407], ["Au", "8l", 0, 0.3599, 0.3429], ["Sn", "4h", 0, 0.1836, 0.5]], "relaxed_in": "r²SCAN", "before_relaxation": {"source": "a calculated one from the Alexandria database", "space_group": "Immm", "cell": {"a": 4.743, "b": 9.922, "c": 14.144}, "sites": [["Sr", "2a", 0, 0, 0], ["Sr", "4i", 0, 0, 0.286], ["Au", "2d", 0.5, 0, 0.5], ["Au", "8l", 0, 0.2907, 0.14], ["Au", "8l", 0, 0.3616, 0.3431], ["Sn", "4h", 0, 0.1825, 0.5]]}}, "notes_on_the_results": {"notes": ["The relaxed crystal is itself among the listed phases, one from Alexandria.", "No lower state came from starting with parallel spins."]}, "run_times": {"relaxation_and_ground_state": ["The learned potential PET-MAD, first guess at the structure, which DFT may not use (14 atoms): 12 s on 4 vCPUs (Intel Xeon).", "r²SCAN single point, 5 runs (14 atoms): from 11 s (96 k-points, light settings) to 2.0 min (96 k-points, spin-polarised, light settings) on 4 vCPUs, summing to 3.7 min.", "r²SCAN relaxation (14 atoms, 135 k-points, 6 steps): 23 s on 16 vCPUs (AMD EPYC).", "r²SCAN single point with band energies (14 atoms, 135 k-points, bands at 148 k-points): 2.2 min on 4 vCPUs (Intel Xeon Platinum 8488C).", "r²SCAN single point with density of states (14 atoms, 81 k-points, 648-point k-mesh for the density of states): 72 s on 4 vCPUs (Intel Xeon 6975P-C).", "r²SCAN+SOC single point with density of states (14 atoms, 81 k-points, 648-point k-mesh for the density of states): 52 s on 16 vCPUs (AMD EPYC).", "Together these used 49 vCPU-minutes."]}}